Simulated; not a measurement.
{"material": "amorphous C₈₉Si₁₁ at 3.020 g/cm³", "nominal_atomic_percent": {"C": 89.0, "Si": 11.0}, "how_its_cells_were_made": "Learned potentials (NEPs) cooled 6 melts of about 100 atoms (starting temperature 4800 to 5500 K) at 42 to 190 K/ps, at the stated density. Of several coolings of each, the amorphous one of lowest energy was annealed by the learned potential PET-MAD. The amorphous ones were 4 from NEP89. VASP, in r²SCAN+rVV10 without spin, then relaxed each glass's atoms at 0 K. Springs hindered gas molecules from forming while it was hot. The density is an input. So fast a quench leaves far more dangling bonds than a real film has, and the composition may really crystallise or unmix.", "cell": "Number 4 of 4. One cell's values scatter about the glass's.", "atoms_in_the_cell": {"C": 89, "Si": 11}, "structure": {"method": "A learned potential's quench, last relaxed in r²SCAN+rVV10 by our DFT code.", "cubic_cell_side_angstrom": 9.116, "positions_angstrom": {"C": [[6.47, 8.13, 2.48], [0.8, 8.12, 9.02], [3.17, 7.59, 3.61], [6.15, 6.22, 8.3], [3.26, 6.88, 8.65], [4.77, 6.59, 5.98], [0.31, 6.26, 5.19], [8.07, 1.61, 0.67], [8.82, 3.26, 8.76], [2.01, 3.54, 1.2], [1.09, 4.73, 0.99], [0.3, 8.34, 4.13], [3.36, 7.91, 7.57], [8.26, 6.78, 1.33], [4.92, 1.12, 8.95], [2.12, 3.02, 4.45], [4.37, 7.15, 0.52], [5.21, 8.77, 2.12], [4.96, 0.87, 2.73], [5.01, 5.74, 7.32], [7.46, 5.78, 8.17], [2.88, 4.79, 5.72], [0.3, 1.99, 2.53], [5.41, 4.33, 7.03], [7.3, 1.41, 3.08], [4.18, 3.81, 0.31], [0.24, 8.93, 5.44], [8.8, 8.15, 0.72], [5.9, 1.51, 3.59], [6.15, 1.52, 6.9], [1.77, 6.98, 0.18], [2.54, 5.25, 7.07], [2.97, 2.84, 3.43], [1.1, 5.59, 7.36], [1.26, 2.19, 1.4], [2.64, 0.03, 7.73], [2.72, 2.7, 7.97], [0.1, 4.59, 6.72], [2.09, 0.95, 1.62], [2.26, 5.15, 3.31], [1.47, 2.45, 7.36], [5.49, 4.31, 2.34], [8.5, 5.78, 0.17], [6.76, 4.41, 6.33], [7.45, 2.56, 8.75], [7.9, 3.86, 1.86], [2.95, 3.96, 2.41], [9.1, 1.28, 5.6], [4.01, 8.17, 1.44], [5.75, 6.87, 0.39], [4.07, 7.82, 6.44], [3.96, 9.04, 5.61], [6.75, 6.91, 1.62], [2.88, 7.62, 2.22], [6.97, 3.99, 5.02], [0.93, 5.78, 8.88], [8.67, 1.82, 6.95], [8.34, 4.11, 4.38], [3.22, 6.22, 3.96], [5.25, 3.47, 8.4], [0.32, 1.97, 0.19], [3.56, 5.71, 7.84], [7.32, 1.88, 7.43], [8.1, 4.86, 3.04], [1.77, 4.45, 4.68], [0.6, 8.19, 6.59], [8.04, 2.31, 2.03], [3.33, 8.8, 4.27], [1.96, 6.87, 1.63], [3.76, 2.15, 7.05], [3.14, 0.85, 6.5], [0.12, 6.96, 4.01], [0.23, 3.26, 7.35], [7.74, 0.15, 0.83], [5.02, 1.99, 7.8], [1.09, 8.98, 7.84], [3.75, 5.85, 5.15], [2.92, 3.31, 0.04], [0.61, 1.31, 7.96], [6.38, 3.38, 0.14], [4.24, 4.18, 1.66], [0.7, 6.81, 6.42], [7.57, 0.05, 2.41], [0.33, 4.77, 5.21], [9.0, 6.12, 2.7], [1.27, 5.71, 2.23], [7.8, 5.03, 7.03], [8.79, 4.34, 0.7], [6.52, 3.9, 1.37]], "Si": [[1.76, 1.78, 5.71], [5.8, 0.46, 5.35], [3.3, 0.57, 0.31], [3.22, 1.11, 3.04], [6.02, 9.01, 0.26], [0.44, 0.11, 2.52], [8.64, 2.24, 4.13], [5.56, 3.29, 4.04], [6.39, 7.19, 5.06], [4.22, 3.51, 5.85], [6.44, 5.77, 3.14]]}}, "density": {"method": "It's an input.", "g_per_cm3": 3.02}, "pressure": {"method": "The static pressure at that density, in r²SCAN+rVV10 by our DFT code.", "known_error": "It was within 1.5 GPa of VASP's in 19 films. It depends on the quench, and isn't a prediction of a deposited film's stress.", "caution": "Some of these results are doubtful; see the notes after them.", "gpa": 11.7, "notes_on_the_results": {"caution": ["At this density the quenched network is strongly compressed, so the values below aren't those of a film that is free of stress."]}}, "thermal_conductivity": {"method": "Calculated by the harmonic theory of Allen and Feldman, in r²SCAN+rVV10 without spin, by our plane-wave PAW DFT code. That relaxed the cell's atoms again at its volume, to 0.003 eV/Å, and found its force constants by perturbation theory, at 500 eV and the k-point (¼, ¼, ¼). They were interpolated to 4×4×4 wavevectors. The long-ranged forces of the Born charges are left out in this cell, and the levels there are smeared by 0.05 eV. A mode's diffusivity sums its couplings to the others by the heat flux, and we gave that sum's delta function a Gaussian's standard deviation of 2.8 meV, which is four spacings of the lower half of the modes. The modes have Bose–Einstein statistics, and the structure is frozen at every temperature. Anharmonicity, the long free paths of sound waves, any electrons' heat and a film's interfaces are left out.", "known_error": "It failed its check, and can read far too low. For 17 films of silicon nitride, silicon and carbon at room temperature, it gave a median 0.7 of the measured value, and 0.4 to 1.0 for eight in ten. It told them apart no better than one constant does. Hydrogenated silicon came out at a third of the measured value, and a bulk diamond-like carbon at under a tenth. Three carbon films read 0.8 to 1.5 at room temperature, and 0.4 to 0.9 at 100 K.", "cautions": ["Some of these results are doubtful; see the notes after them."], "at_300_k_w_per_m_k": 1.66, "along_x_y_and_z_at_300_k_w_per_m_k": [1.67, 1.51, 1.82], "by_temperature_w_per_m_k": {"100 K": 0.418, "150 K": 0.768, "200 K": 1.11, "250 K": 1.41, "300 K": 1.66, "400 K": 2.04, "500 K": 2.29, "600 K": 2.45}, "notes_on_the_results": {"cautions": ["In this cell, halving or doubling the Gaussian changes the value at 300 K by 11%.", "In this cell, halving or doubling the Gaussian changes the value at 100 K by 32%.", "Its response to a field was very uneven, or off by over 10% by the program's estimate, so it was run again without the field."]}}, "notes_on_the_results": {"remarks": ["2 of the 6 melts ended with crystallites or stacked layers, and are left out."]}, "run_times": ["r²SCAN+rVV10 relaxation, perturbation theory with a field and Allen–Feldman sums in our DFT code (100 atoms): 473 s on 16 vCPUs (AMD EPYC).", "r²SCAN+rVV10 relaxation, perturbation theory and Allen–Feldman sums in our DFT code (100 atoms): 328 s on 16 vCPUs (AMD EPYC)."]}